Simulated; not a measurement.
{"formula": "Pd2Cu5Al", "space_group": "Pbam", "property": "plasma frequency and Fermi velocity", "method": {"name": "r²SCAN", "program": "The DFT code and BoltzTraP2 26.3.1", "known_error": "In our tests on 28 metals, its plasma frequencies missed the measured ones by 13% in the median and were mostly too high, most of all in the magnets Fe and FeSn, at 1.7 and 2.6 times the measured."}, "notes": ["BoltzTraP2 interpolated the bands from 8658 irreducible k-points. The sums over the Fermi surface are at 300 K, without spin–orbit coupling. The plasma frequency is Drude's, unscreened. All electrons are taken to have one mean free path λ, which isn't calculated. Correlations that make electrons heavier are left out."], "values": {"plasma_frequency_eV": 5.25, "rms_fermi_velocity_1e5_m_per_s": 7.37, "resistivity_times_mean_free_path_1e-16_ohm_m2": 14.5, "lowest_plasma_frequency_eV": 4.85, "highest_plasma_frequency_eV": 5.62, "resistivity_times_mean_free_path_along_best_axis_1e-16_ohm_m2": 12.8, "resistivity_times_mean_free_path_along_worst_axis_1e-16_ohm_m2": 16.2}, "structure": {"cell": {"a": 5.255, "b": 10.485, "c": 3.661}, "sites": [["Pd", "4g", 0.2287, 0.3806, 0], ["Cu", "2b", 0, 0, 0.5], ["Cu", "4g", 0.2278, 0.1306, 0], ["Cu", "4h", 0.0211, 0.7511, 0.5], ["Al", "2d", 0, 0.5, 0.5]], "relaxed_in": "r²SCAN", "starting_structure": "a calculated one from the Alexandria database"}, "ground_state": {"method": "r²SCAN", "program": "dft", "energy_above_hull_meV_per_atom": 35, "magnetic_order": "none"}, "notes_on_the_results": {"notes": ["The plasma frequency is 5.62 eV along c, 5.25 along b and 4.85 along a, with a root mean square of 5.25. On their own k-mesh, these sums have 0.25 states per eV and atom at the Fermi level.", "The resistivity times λ is 12.8 × 10⁻¹⁶ Ω m² along c, 14.9 along b and 16.2 along a, with a harmonic mean of 14.5."]}, "run_times": {"this_property": ["r²SCAN single point with band energies, 33 runs (16 atoms, 216 k-points): from 10 s (bands at 80 k-points) to 1.8 min (bands at 535 k-points) on 16 vCPUs, summing to 22 min.", "BoltzTraP2, band interpolation and Boltzmann transport, 4 runs (16 atoms, 7 bands): from 8 s (192 irreducible k-points) to 15 s (1,190 irreducible k-points) on 4 vCPUs (AMD EPYC), summing to 43 s.", "BoltzTraP2, band interpolation and Boltzmann transport, 2 runs (16 atoms, 7 bands): 37 s (3,211 irreducible k-points) and 5.1 min (8,658 irreducible k-points) on 32 vCPUs.", "Together these used 8.9 vCPU-hours."]}}